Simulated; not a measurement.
{"compound": "V(C5H5)2", "formula": "C10H10V", "g_per_mol": 181.1, "ligands_with_charges_guessed_from_their_bond_lengths": {"C5H5": "c1cc[cH-]c1, bound by 5 C"}, "crystal": "The start is a measured structure (at 108 K, Antipin and Boese, 1996, doi:10.1107/S0108768195012213; COD 2101468). As it's used here, it's in P2_1/c and is made of molecules, with 2 C10H10V in a primitive cell.", "method": "Plane-wave PAW DFT in VASP 6.6.1, at 520 eV, without spin–orbit coupling. rev-vdW-DF2 relaxed the crystal, with its cell and in its starting symmetry unless a mode at Γ proved clearly unstable, and the free molecule. r²SCAN-D4, r²SCAN+rVV10 and, in all but the dearest crystals, PBE0-D4 are single points on those structures. The compound is taken to stay this crystal and to evaporate whole: melting, other crystal forms, the loss of a ligand and decomposition weren't calculated, so a value doesn't show that it can be sublimed. Each molecule is in a cube that keeps it over 9 Å from its images, with a dipole correction. The crystal's k-mesh is 3×2×2 for its energies, in a primitive cell of 5.6×8.3×8.6 Å. PBE0's exact exchange is cut off at 7 Å in both phases. No larger or smaller molecule was tried in the vapour. Every method shares rev-vdW-DF2's harmonic vibrations. The crystal has no thermal expansion or disorder, which overstates the entropy of sublimation and the pressure. The gas is ideal, with one conformer and any mirror image. Above its melting point the real pressure is the liquid's, which is lower. The vibrations come from finite differences, of 0.007 Å in the gas and 0.015 Å in the crystal, in a cell of 168 atoms at one k-point, with Phonopy and no dipole–dipole correction. Imaginary modes count as real, and none as under 8 cm⁻¹. By our own approximation, each group that can turn has a weak further spring, so that its entropy tends to a free rotor's and doesn't grow without limit.", "known_errors": ["In a check against measurements, rev-vdW-DF2 met our marks for enthalpies and temperatures, but missed our mark for changes between like compounds. They're mostly halides, carbonyls, cyclopentadienyls and β-diketonates, with no amide or alkoxide. Some vibrations, single points and gases' shapes were redone after its first scores.", "On 69 measured crystals the enthalpy's mean error was 13% in rev-vdW-DF2, 13% in r²SCAN-D4, 19% in r²SCAN+rVV10 and 11% in PBE0-D4, with biases of +8%, +3%, +17% and +3%. Part of that is the measurements', as two of one compound differ by 13% on average, in the 39 that have several. In rev-vdW-DF2 the change between 92 like pairs was off by 14 kJ/mol (81% of its mean size), with the right sign in 40 of the 53 changes of 10 kJ/mol or more.", "On 29, the kelvins at which a measured pressure is reached were off by 8%, 12%, 8% and 12%, in that order of methods, and the pressures by a mean 1.0, 1.6, 1.0 and 1.7 powers of ten. For the 16 metal-organics, hypothetical packings included, log10 of the calculated pressure over the measured one averaged +1.2, +1.9, +0.1 and +2.4, and 9 M(acac)3's entropies of sublimation were 12 to 20% too high, which r²SCAN+rVV10's high enthalpies offset.", "Hypothetical packings were off by 24% in 25 enthalpies and 15% in 6 temperatures, in rev-vdW-DF2. The worst temperature, ZrBr4's, was off by -44%.", "A second DFT program, our DFT code, repeated 44 early crystals' static energies on the same structures. It differed by a mean 1.5% in r²SCAN+rVV10, but was always lower in rev-vdW-DF2: by 4 to 7% for compounds with carbon, and by up to 18% for halides.", "In small crystals, 680 eV (six tested) or finer grids (five) moved the static energies by 0.6% at most. Another 3 Å on the least vacuum and the mesh's least repeat (eleven) moved them by up to 0.3%, or 2% in SbI3. A larger cell for the vibrations moved six crystals' entropies by up to 1.6%, and their lowest optical modes by up to 7%, but in 39 whose first cell had forces of over 0.04 eV/Å it moved the entropy by up to 6%, and in 17 of those a low mode by 10 to 58%. ", "For a random 30 early molecules of over 35 atoms, a longer search of the gas's shapes, from another seed, gained at most 0.6 kJ/mol (0.3% of the static energy). "], "spin": {"net_unpaired_electrons": "3", "about": "The lowest that was found in r²SCAN, for the molecule in its starting shape. It's held in both phases, with the crystal's molecules parallel.", "others_in_kJ_per_mol_above_it": {"1": 65}}, "sublimation": [{"change": "V(C5H5)2, crystal → V(C5H5)2, gas", "static_energy_kJ_per_mol": {"rev-vdW-DF2": 83.9, "r²SCAN-D4": 76.0, "r²SCAN+rVV10": 88.5, "PBE0-D4": 74.3, "range": "14.2 kJ/mol, 18% of their mean size"}, "enthalpy_at_298_K_kJ_per_mol": {"rev-vdW-DF2": 78.1, "r²SCAN-D4": 70.2, "r²SCAN+rVV10": 82.7, "PBE0-D4": 68.5, "range": "14.2 kJ/mol, 19% of their mean size"}, "entropy_at_298_K_and_1_bar_J_per_mol_K": 179, "zero_point_change_kJ_per_mol": -3.2}], "vapour_pressure_over_the_crystal": {"°C": [0, 25, 50, 100], "log10_Pa": {"r²SCAN-D4": [0.9, 2.1, 3.0, 4.5], "r²SCAN+rVV10": [-1.5, -0.1, 1.0, 2.8], "PBE0-D4": [1.3, 2.4, 3.3, 4.7]}, "K_at_which_it_is_133_Pa_(1_Torr)": {"rev-vdW-DF2": 333, "r²SCAN-D4": 300, "r²SCAN+rVV10": 353, "PBE0-D4": 293, "range": "60 K, 19% of their mean size"}}, "parts_of_the_first_static_energy_kJ_per_mol": {"parting_the_rigid_molecules_in_rev-vdW-DF2": 84.9, "their_relaxing_in_the_gas_in_rev-vdW-DF2": -1.1, "the_D4_term_of_r²SCAN-D4": 45.4, "the_D4_term_of_PBE0-D4": 77.6}, "in_rev-vdW-DF2": {"mean_bonds_Å": {"measured": {"V–C": 2.269}, "relaxed_crystal": {"V–C": 2.262}, "gas": {"V–C": 2.263}}, "crystal": {"density_g_per_cm3": 1.494, "short_contacts_between_molecules_Å": {"C···H": 2.73, "C···C": 3.54, "H···H": 2.44, "V···C": 4.33}, "lowest_optical_modes_at_Γ_cm-1": "39 41 56 64 68 78 79 79 89 95 100 110", "space_group": "P2_1/c", "hall_symbol": "-P 2ybc", "cell_Å_and_degrees": [5.632, 8.3, 10.088, 90.0, 121.362, 90.0], "fractional_sites": "V 0.0000 0.5000 0.5000; C 0.1066 0.2368 0.5541; C 0.3380 0.3162 0.5612; C 0.0681 0.3039 0.6720; C 0.4419 0.4325 0.6831; C 0.2753 0.4249 0.7516; H 0.9777 0.1439 0.4712; H 0.4176 0.2943 0.4849; H 0.9089 0.2693 0.6971; H 0.6144 0.5151 0.7164; H 0.3009 0.4995 0.8471"}, "gas": {"V(C5H5)2": {"search": "The learned potential OrbMol-v2 relaxed 16 shaken starts, with any groups turned, and no other isomer tried. DFT relaxed the shape that it has in the crystal's start, and the potential's lowest. The second ended lower, by 0.5 kJ/mol. One ring was then turned halfway to its next atom and it was relaxed again, which gained under 0.3 kJ/mol, if anything.", "ligand_atoms_at_bonding_distance": "V has 10 C", "dipole_D": 0.0, "symmetry_within_0.3_Å": {"symmetry_number": 10}, "lowest_modes_cm-1": "14 82 82 252 308 308 382 382 428 593 593 597", "structure_Å": "V 0.000 0.000 0.000; C 0.267 -1.104 1.957; C 0.982 0.127 2.035; C -1.117 -0.800 1.798; C 0.040 1.191 1.923; C -1.257 0.618 1.777; C -0.683 -0.813 -1.998; C -0.823 0.605 -2.019; C 0.701 -1.117 -1.839; C 0.474 1.179 -1.872; C 1.416 0.114 -1.761; H 0.701 -2.100 2.008; H 2.058 0.235 2.155; H -1.924 -1.524 1.706; H 0.271 2.254 1.944; H -2.190 1.167 1.666; H -1.490 -1.537 -2.086; H -1.756 1.154 -2.126; H 1.135 -2.113 -1.784; H 0.705 2.241 -1.848; H 2.491 0.222 -1.636"}}}, "doubts": ["Some of these results are doubtful; see the notes after them."], "notes_on_the_results": {"doubts": ["Free V(C5H5)2 has 1 mode under 15 cm⁻¹ in size. Unless it's only a group's turning, such a mode swings too far in the harmonic model, and each may overstate the pressure two to four times."]}, "run_times": ["r²SCAN single point on a molecule, to choose its spin, in VASP, 2 runs (21 atoms): 74 to 109 s each on 16 vCPUs (AMD EPYC).", "rev-vdW-DF2 relaxation of a crystal and its cell in VASP (42 atoms): 535 s on 16 vCPUs (AMD EPYC).", "rev-vdW-DF2 force constants of a crystal by finite differences in VASP, 2 runs (168 atoms): 3,065 to 3,285 s each on 16 vCPUs (AMD EPYC).", "phonons and free energies from the force constants, in Phonopy (42 atoms): 3 s on 4 vCPUs (AMD EPYC).", "single points on a crystal, up to r²SCAN+rVV10, in VASP (42 atoms): 170 s on 16 vCPUs (AMD EPYC).", "single points on a crystal, up to PBE0, in VASP (42 atoms): 2,085 s on 16 vCPUs (AMD EPYC).", "rev-vdW-DF2 single point on a molecule in its crystal's shape, in VASP (21 atoms): 383 s on 16 vCPUs (AMD EPYC).", "a search of a molecule's shapes, with the learned potential OrbMol-v2 (21 atoms): 26 s on 8 vCPUs (AMD EPYC).", "rev-vdW-DF2 relaxation of a molecule in VASP, 3 runs (21 atoms): 169 to 590 s each on 16 vCPUs (AMD EPYC, Intel Xeon).", "rev-vdW-DF2 force constants of a molecule by finite differences in VASP (21 atoms): 844 s on 16 vCPUs (AMD EPYC).", "single points on a molecule, up to r²SCAN+rVV10, in VASP (21 atoms): 2,086 s on 16 vCPUs (Intel Xeon).", "single points on a molecule, up to PBE0, in VASP (21 atoms): 1,689 s on 16 vCPUs (AMD EPYC)."]}